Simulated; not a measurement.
{"formula": "MgNb3Ir4", "space_group": "P4/mmm", "property": "plasma frequency and Fermi velocity", "method": {"name": "r²SCAN", "program": "The DFT code and BoltzTraP2 26.3.1", "known_error": "In our tests on 28 metals, its plasma frequencies missed the measured ones by 13% in the median and were mostly too high, most of all in the magnets Fe and FeSn, at 1.7 and 2.6 times the measured."}, "notes": ["BoltzTraP2 interpolated the bands from 162 irreducible k-points. The sums over the Fermi surface are at 300 K, without spin–orbit coupling. The plasma frequency is Drude's, unscreened. All electrons are taken to have one mean free path λ, which isn't calculated. Correlations that make electrons heavier are left out."], "structure": {"cell": {"a": 2.915, "c": 14.755}, "sites": [["Mg", "1a", 0, 0, 0], ["Nb", "1b", 0, 0, 0.5], ["Nb", "2g", 0, 0, 0.2415], ["Ir", "2h", 0.5, 0.5, 0.122], ["Ir", "2h", 0.5, 0.5, 0.3716]], "relaxed_in": "r²SCAN", "starting_structure": "a calculated one from the Alexandria database"}, "values": {"plasma_frequency_eV": 6.36, "rms_fermi_velocity_1e5_m_per_s": 5.47, "resistivity_times_mean_free_path_1e-16_ohm_m2": 7.29, "lowest_plasma_frequency_eV": 5.65, "highest_plasma_frequency_eV": 6.68, "resistivity_times_mean_free_path_along_best_axis_1e-16_ohm_m2": 6.48, "resistivity_times_mean_free_path_along_worst_axis_1e-16_ohm_m2": 9.72}, "ground_state": {"method": "r²SCAN", "program": "dft", "energy_above_hull_meV_per_atom": 37, "magnetic_order": "none"}, "notes_on_the_results": {"notes": ["The plasma frequency is 6.68 eV in the ab plane and 5.65 along c, with a root mean square of 6.36. On their own k-mesh, these sums have 0.81 states per eV and atom at the Fermi level.", "The resistivity times λ is 6.48 × 10⁻¹⁶ Ω m² in the ab plane and 9.72 along c, with a harmonic mean of 7.29."]}, "run_times": {"this_property": ["r²SCAN single point with band energies, 2 runs (8 atoms, 392 k-points): 16 s (bands at 77 k-points) and 22 s (bands at 162 k-points) on 4 vCPUs (AMD EPYC).", "r²SCAN single point with band energies (8 atoms, 392 k-points, bands at 320 k-points): 11 s on 16 vCPUs (AMD EPYC).", "BoltzTraP2, band interpolation and Boltzmann transport, 2 runs (8 atoms, 12 bands): 18 s (162 irreducible k-points) and 23 s (77 irreducible k-points) on 4 vCPUs (AMD EPYC).", "Together these used 8.2 vCPU-minutes."]}}